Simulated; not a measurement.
{"formula": "La4Ni3O10", "space_group": "Cmce", "property": "relaxed structure and ground state", "method": {"name": "vdW-DF3-opt2", "program": "VASP 6.6.1", "in_general": "The crystal is relaxed with density functional theory in VASP, a plane-wave PAW code, using vdW-DF3-opt2, a nonlocal van der Waals functional, with spin. DFT starts from a learned potential's guess (PET-MAD or PET-OMat) where that lies near the starting structure, and from the starting structure too where the guess goes far. A few collinear magnetic orders are tried wherever a moment survives, and the relaxation keeps the starting symmetry unless such an order lowers it. All this is at 0 K, for perfectly ordered crystals, without zero-point energy, spin–orbit coupling or a Hubbard U. VASP gives the energies, forces and stresses, and our own optimiser moves the atoms and the cell, with the stress corrected for the finite cutoff.", "caveats": ["This functional's exchange is a GGA's, which makes a magnetic insulator's gap far too narrow, or closes it. In our test rev-vdW-DF2 gave NiCl₂ 1.0 eV, where HSE06 gave 4.2.", "The ground state's runs didn't search the filling of the open d or f shell, so a state of lower energy, perhaps with a gap, may have been missed."]}, "notes": ["This functional's exchange is a GGA's, which makes a magnetic insulator's gap far too narrow, or closes it. In our test rev-vdW-DF2 gave NiCl₂ 1.0 eV, where HSE06 gave 4.2."], "structure": {"cell": {"a": 5.386, "b": 27.691, "c": 5.453}, "sites": [["La", "8f", 0, 0.0673, 0.5002], ["La", "8f", 0, 0.1981, 0.4912], ["Ni", "4a", 0, 0, 0], ["Ni", "8f", 0, 0.1392, 0.9982], ["O", "8e", 0.25, 0.0068, 0.25], ["O", "8e", 0.25, 0.1339, 0.25], ["O", "8e", 0.25, 0.3556, 0.25], ["O", "8f", 0, 0.0697, 0.9541], ["O", "8f", 0, 0.2159, 0.0307]], "relaxed_in": "vdW-DF3-opt2", "starting_structure": "a measured one from the Crystallography Open Database", "before_relaxation": {"space_group": "Cmce", "cell": {"a": 5.413, "b": 27.96, "c": 5.462}, "sites": [["La", "8f", 0, 0.0674, 0.4985], ["La", "8f", 0, 0.1997, 0.4908], ["Ni", "4a", 0, 0, 0], ["Ni", "8f", 0, 0.138, 0.9963], ["O", "8e", 0.25, 0.0057, 0.25], ["O", "8e", 0.25, 0.1338, 0.25], ["O", "8e", 0.25, 0.3549, 0.25], ["O", "8f", 0, 0.0689, 0.9553], ["O", "8f", 0, 0.2147, 0.0301]]}}, "values": {"volume_Å3_per_atom": 11.96, "density_g_per_cm3": 7.28, "formation_energy_eV_per_atom": -2.591, "band_gap_eV": 0.0, "magnetic_order": "antiferromagnetic", "net_spin_moment_μB_per_formula_unit": 0.0, "largest_atomic_spin_moment_μB": 0.43}, "measured": ["Measured at an unlisted temperature: a = 5.413 Å, b = 27.960 Å and c = 5.462 Å (Ling et al., Journal of Solid State Chemistry 152, 517, 2000; COD 1521522). The relaxed volume is 1.6% smaller. In the measured cell, the relaxed fractional coordinates put every atom within 0.05 Å of its measured place."], "notes_on_the_results": {"notes": ["Relaxed La₄Ni₃O₁₀: space group Cmce, 34 atoms in the primitive cell, 11.96 Å³ per atom, 7.28 g/cm³", "Neighbours: La1 has 12 O at 2.48 to 2.98 Å [LaO₁₂ cuboctahedron]. La2 has 9 O at 2.39 to 2.98 Å. Ni1 has 6 O (4 at 1.93 and 2 at 1.95 Å) [NiO₆ octahedron]. Ni2 has 6 O at 1.91 to 2.13 Å [NiO₆ octahedron, uneven bonds]. O1, O2 and O4 have 2 Ni at 1.93 to 1.95 Å (165 to 171° apart) and 4 La at 2.48 to 2.98 Å. O3 has 2 Ni at 1.91 Å (171° apart) and 4 La (2 at 2.45 and 2 at 2.87 Å). O5 has 1 Ni at 2.13 Å and 5 La at 2.39 to 2.98 Å. The shortest La–Ni distance is 3.15 Å, La–La 3.62 Å and Ni–Ni 3.82 Å.", "DFT ends in this structure both from the starting structure and from a learned potential's guess.", "Formation energy: −2.591 eV per atom, from double hcp La (space group P6_3/mmc), ferromagnetic fcc Ni (space group Fm-3m) and O₂ molecules.", "Magnetism: antiferromagnetic, with no net moment. Spins are opposed in all of the Ni2–Ni2 pairs at 3.82 Å and in all at 3.85 Å. The spins form (110) layers 1.2 to 1.5 Å apart, two up and two down. The pairs that O bridges at over 140° are Ni–O–Ni at 3.82 Å (171°) and 3.85 Å (171°), all opposed. The moments within atomic spheres, whose radii are about 0.4 of each atom's shortest bond and so grow with it, are Ni2 ±0.43, O5 ±0.04 μB.", "This is the lowest state found from nine collinear starts. On the structure relaxed from parallel spins, rougher runs with fewer k-points give the states these energies in meV per magnetic atom, by the share of Ni2–Ni2 pairs that are opposed: this order (all at 3.82 Å and all at 3.85 Å), −9.2; parallel (0.2 μB on Ni), −2.7; no moments, 0. With each relaxed and with the full k-points, this state lies 10.9 meV per magnetic atom below the state without moments. The atoms that count as magnetic here are 2/3 of the Ni.", "Band gap (vdW-DF3-opt2): none, so it is a metal. The density of states at the Fermi level, averaged over about 0.1 eV, is 0.18 per eV per atom."]}, "run_times": {"this_calculation": ["The learned potential PET-OMat, first guess at the structure, which DFT may not use (34 atoms): 14 s on 4 vCPUs (AMD EPYC).", "VASP, vdW-DF3-opt2 single point, 14 runs: from 6.0 min (34 atoms, 30 k-points, light settings) to 4.7 h (34 atoms, 120 k-points, spin-polarised) on 32 vCPUs, summing to 10 h.", "The learned potential PET-OMat, finite-difference Hessian to precondition DFT's relaxation, 9 runs (34 atoms): 11 to 16 s each on 4 vCPUs, summing to 1.9 min.", "VASP, vdW-DF3-opt2 relaxation, 9 runs (34 atoms): from 56 min (120 k-points, 6 steps) to 7.1 h (60 k-points, spin-polarised, 12 steps) on 32 vCPUs, summing to 27 h.", "VASP, vdW-DF3-opt2 single point with band energies (34 atoms, 120 k-points, bands at 77 k-points, spin-polarised): 2.2 h on 32 vCPUs (AMD EPYC).", "Together these used 1271 vCPU-hours."]}}